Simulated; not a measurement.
{"formula": "LaFeGe2", "space_group": "Cmmm", "property": "orbital make-up of the electronic states", "method": {"name": "r²SCAN, with Löwdin's projections of the states", "program": "our DFT code", "known_error": "In our tests on 61 crystals, our DFT code and VASP agreed within 0.05 eV on a centre and 1 point on a share nine times in ten, but another choice of orbitals often changes a share by 10 to 60% of itself, and typically moves a centre by 0.1 eV, or by 0.3 for an early metal's d and 0.7 for a metal's p."}, "notes": ["Our DFT code projects the states on free atoms' orbitals, made orthogonal by Löwdin's method, and our own script averages over energy, so counts and shares are approximate.", "A shell's centre is the mean energy of the middle 80% of its filled states, over all its element's atoms, and its marks are the means around their 10% and 90% points. Its count includes its share of the bonds, so a formally empty shell has one too.", "Energies are from the Fermi level, and states are counted down to −12 eV, or −17 for La 5d, Ge 4s and Ge 4p. A shell may have gaps between its marks, so its centre is a mean and needn't be a level. Weight in a distant band can pull a mark far out, and the centre too.", "Densities of states are of both spins, and are converged to about 5%, except beside narrow peaks and in dips. Those at the Fermi level are averaged over about 0.1 eV, so beside a steep edge they take in its tail.", "The rest of the states lies in shells that aren't named, such as most elements' outer s, or in no orbital, as between the atoms. Most metals' empty p shells aren't projected on, so their neighbours' counts and shares take in part of that weight.", "The d shell of La is wide enough to take in part of the neighbours' states, so its weight in the filled states and at the Fermi level can be too high.", "The f shell of La is empty in the free atom, so its count is mixed in from other states, and its weight in the filled states and at the Fermi level depends much on the projection.", "The remaining notes are on the crystal's structure and ground state.", "r²SCAN puts the magnetic metals Cr, Fe and Co too low in energy beside many of their compounds, so one that has been made can seem unstable, most of all where that element is among its competing phases.", "r²SCAN can give a metal moments that are too large, or that the real one lacks, and can choose the wrong order."], "values": {"filled_shells": {"La 5d": {"electrons_per_atom": 2.2, "centre_eV": -2.73, "lower_mark_eV": -8.3, "upper_mark_eV": -0.6}, "La 4f": {"electrons_per_atom": 0.2, "centre_eV": -1.69, "lower_mark_eV": -5.3, "upper_mark_eV": -0.2}, "Fe 3d": {"electrons_per_atom": 6.8, "centre_eV": -2.71, "lower_mark_eV": -4.5, "upper_mark_eV": -0.7}, "Ge 4s": {"electrons_per_atom": 1.4, "centre_eV": -8.95, "lower_mark_eV": -10.7, "upper_mark_eV": -4.8}, "Ge 4p": {"electrons_per_atom": 2.9, "centre_eV": -3.11, "lower_mark_eV": -6.6, "upper_mark_eV": -1.2}}, "states_at_the_fermi_level_per_eV_per_atom": 0.53, "mean_states_per_eV_per_atom_in_ranges_from_the_fermi_level": {"−1.5 to 0 eV": 0.53, "−0.3 to 0 eV": 0.45, "0 to 0.3 eV": 0.57, "0 to 1.5 eV": 0.69}, "shares_at_the_fermi_level_percent": {"Fe 3d": 46, "La 5d": 22, "Ge 4p": 20, "La 4f": 4, "Ge 4s": 3, "the rest": 5}, "states_at_the_fermi_level_per_eV_per_atom_of_its_element": {"La 5d": 0.47, "La 4f": 0.093, "Fe 3d": 0.96, "Ge 4s": 0.033, "Ge 4p": 0.21}}, "structure": {"cell": {"a": 4.267, "b": 17.389, "c": 4.369}, "sites": [["La", "4i", 0, 0.3537, 0], ["Fe", "4j", 0, 0.0708, 0.5], ["Ge", "2a", 0, 0, 0], ["Ge", "2c", 0.5, 0, 0.5], ["Ge", "4j", 0, 0.2075, 0.5]], "relaxed_in": "r²SCAN", "starting_structure": "a calculated one from the Alexandria database"}, "ground_state": {"method": "r²SCAN", "program": "our DFT code", "energy_above_hull_meV_per_atom": 59, "magnetic_order": "antiferromagnetic"}, "notes_on_the_results": {"notes": ["Within 1.5 eV of the Fermi level the density of states, per eV and atom and averaged over about 0.1 eV, is highest (0.93) at +0.40 eV. Within 1.5 eV of the Fermi level it is lowest (0.35) at −1.15 eV."]}, "run_times": {"this_property": ["Our DFT code, r²SCAN single point with density of states (16 atoms, 144 k-points, 968-point k-mesh for the density of states, spin-polarised): 3.5 min on 16 vCPUs (Intel Xeon)."]}}